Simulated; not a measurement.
{"formula": "Ge3SeS2", "space_group": "P2_1/m", "property": "electronic permittivity and Born charges", "method": {"name": "HSE06 perturbation theory, with the ions held, on the structure from r²SCAN+rVV10", "program": "dft", "known_error": "In our tests of HSE06 on 19 crystals without moments, the electronic permittivity was typically 2% from the measured one, and at worst 35% too low."}, "notes": ["Those differ slightly, which adds to the error of any difference between the runs, and can by itself fail a check.", "The indices and the reflectance, at normal incidence, hold well below the gap and above the vibrations, and the polarisability is by Clausius and Mossotti's relation. A single permittivity is a mean over directions, and the single index and the reflectance follow from the mean electronic permittivity. The principal indices are listed lowest first, and the birefringence is their spread.", "Tensors have x along a and y in the plane of a and b, and a Born tensor is that of the atom at its site's listed position, with a row for each direction of the field. An element's sites are numbered in the structure's order.", "The structure's stability wasn't tested in HSE06."], "caution": "Some of these results are doubtful; see the notes after them.", "structure": {"cell": {"a": 5.785, "b": 3.664, "c": 12.435, "beta": 98.87}, "sites": [["Ge", "2e", 0.1215, 0.25, 0.1519], ["Ge", "2e", 0.255, 0.25, 0.4931], ["Ge", "2e", 0.3393, 0.25, 0.8312], ["Se", "2e", 0.5227, 0.25, 0.2841], ["S", "2e", 0.7333, 0.25, 0.9491], ["S", "2e", 0.9478, 0.25, 0.6117]], "relaxed_in": "r²SCAN+rVV10", "starting_structure": "a calculated one from the Alexandria database"}, "values": {"electronic_permittivity": 12.0, "refractive_index": 3.46, "principal_refractive_indices": [3.235, 3.452, 3.67], "birefringence": 0.435, "reflectance_below_the_gap": 0.304, "electronic_polarisability_Å3_per_formula_unit": 24.4, "electronic_permittivity_tensor": [[13.4, 0, 0.4], [0, 11.9, 0], [0.4, 0, 10.5]], "born_charges_e": [{"site": "Ge1", "mean": 3.11, "tensor": [[3.59, 0, 0.61], [0, 3.32, 0], [0.62, 0, 2.43]]}, {"site": "Ge2", "mean": 2.99, "tensor": [[3.21, 0, -0.18], [0, 3.26, 0], [-0.56, 0, 2.51]]}, {"site": "Ge3", "mean": 2.92, "tensor": [[3.29, 0, 0.09], [0, 3.12, 0], [0.58, 0, 2.36]]}, {"site": "Se", "mean": -2.84, "tensor": [[-3.17, 0, -0.07], [0, -2.89, 0], [-0.24, 0, -2.46]]}, {"site": "S1", "mean": -3.23, "tensor": [[-3.7, 0, -0.35], [0, -3.53, 0], [-0.61, 0, -2.46]]}, {"site": "S2", "mean": -2.96, "tensor": [[-3.23, 0, -0.1], [0, -3.28, 0], [0.2, 0, -2.38]]}]}, "ground_state": {"method": "r²SCAN+rVV10", "program": "dft", "energy_above_hull_meV_per_atom": 64, "magnetic_order": "none"}, "notes_on_the_results": {"notes": ["The field's first k-mesh was too coarse, so HSE06's response is from a finer one.", "Where the gap without exact exchange is narrow or closed, as it is here, HSE06's electronic permittivity can be far off.", "The remaining notes are on the crystal's structure and ground state.", "At its size, the gap in r²SCAN+rVV10 is typically 20 to 40% too narrow, by our tests, and can be under half the real one."]}, "run_times": {"this_property": ["HSE06 single point (12 atoms, 36 k-points): 23 s on 16 vCPUs (AMD EPYC).", "HSE06 DFPT permittivity and Born charges with their ground state (12 atoms, 36 k-points): 19 min on 32 vCPUs (AMD EPYC).", "r²SCAN DFPT permittivity and Born charges with their ground state (12 atoms, 36 k-points): 79 s on 16 vCPUs (AMD EPYC).", "r²SCAN DFPT permittivity and Born charges with their ground state (12 atoms, 100 k-points, further k-points of its own for the field's response): 72 s on 16 vCPUs (AMD EPYC).", "HSE06 DFPT permittivity and Born charges with their ground state (12 atoms, 150 k-points, further k-points of its own for the field's response): 13 min on 32 vCPUs (AMD EPYC).", "Together these used 18 vCPU-hours."]}}